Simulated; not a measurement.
{"formula": "Sr2BrCl3", "space_group": "Amm2", "property": "orbital make-up of the electronic states", "method": {"name": "r²SCAN+rVV10, with Löwdin's projections of the states", "program": "our DFT code", "known_error": "In our tests on 61 crystals, our DFT code and VASP agreed within 0.05 eV on a centre and 1 point on a share nine times in ten, but another choice of orbitals often changes a share by 10 to 60% of itself, and typically moves a centre by 0.1 eV, or by 0.3 for an early metal's d and 0.7 for a metal's p."}, "notes": ["Our DFT code projects the states on free atoms' orbitals, made orthogonal by Löwdin's method, and our own script averages over energy, so counts and shares are approximate.", "A shell's centre is the mean energy of the middle 80% of its filled states, over all its element's atoms, and its marks are the means around their 10% and 90% points. Its count includes its share of the bonds, so a formally empty shell has one too.", "Energies are from the valence-band top, and states are counted down to −17 eV. A shell may have gaps between its marks, so its centre is a mean and needn't be a level. Weight in a distant band can pull a mark far out, and the centre too.", "The shares of the highest filled and the lowest empty state are means over any states that are degenerate with them. Those within 0.3 eV can differ, since a flatter band nearby can outweigh that state.", "The empty d shell of Sr is projected on for the shares, and not for the counts.", "The d shell of Sr is wide enough to take in part of the neighbours' states, so its weight in the filled states can be too high.", "These states are calculated without spin–orbit coupling, which would split Br 4p.", "The remaining notes are on the crystal's structure and ground state.", "The gap of a halide in r²SCAN+rVV10 is typically 25 to 35% too narrow, by our tests."], "caution": "Some of these results are doubtful; see the notes after them.", "values": {"filled_shells": {"Br 4p": {"electrons_per_atom": 5.8, "centre_eV": -0.68, "lower_mark_eV": -1.6, "upper_mark_eV": -0.2}, "Cl 3p": {"electrons_per_atom": 5.8, "centre_eV": -1.4, "lower_mark_eV": -2.1, "upper_mark_eV": -0.7}}, "shares_within_0.3_eV_of_the_valence_band_top_percent": {"Br 4p": 80, "Cl 3p": 17, "Sr 4d": 3}, "shares_within_0.3_eV_of_the_conduction_band_bottom_percent": {"Sr 4d": 11, "Cl 3p": 1, "the rest": 88}, "shares_of_the_highest_filled_state_percent": {"Br 4p": 69, "Cl 3p": 30, "Sr 4d": 1}, "shares_of_the_lowest_empty_state_percent": {"Sr 4d": 8, "the rest": 92}}, "structure": {"cell": {"a": 4.507, "b": 9.364, "c": 9.741}, "sites": [["Sr", "2a", 0, 0, 0], ["Sr", "2b", 0.5, 0, 0.4812], ["Br", "2a", 0, 0, 0.6898], ["Cl", "2a", 0, 0, 0.2958], ["Cl", "4e", 0.5, 0.1941, 0.9983]], "relaxed_in": "r²SCAN+rVV10", "starting_structure": "a calculated one from the Alexandria database"}, "ground_state": {"method": "r²SCAN+rVV10", "program": "our DFT code", "energy_above_hull_meV_per_atom": 94, "magnetic_order": "none"}, "notes_on_the_results": {"notes": ["The rest of the states lies in shells that aren't named, such as most elements' outer s, or in no orbital, as between the atoms. At the conduction-band bottom it is so large that the named shells are a poor description. Most metals' empty p shells aren't projected on, so their neighbours' counts and shares take in part of that weight."]}, "run_times": {"this_property": ["Our DFT code, r²SCAN+rVV10 single point with density of states, 2 runs (6 atoms, 96 k-points, 768-point k-mesh for the density of states): 17 to 18 s each on 16 vCPUs (Intel Xeon).", "Of these, the runs added for the analysis of the shells (methods run: r²SCAN+rVV10) used 4.5 vCPU-minutes.", "Of these, the runs added for the analysis of the band edges (methods run: r²SCAN+rVV10) used 4.8 vCPU-minutes.", "A calculation may also rest on runs that weren't added for it."]}}